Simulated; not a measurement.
{"step": "Si2Cl6* → 2 SiCl3*", "covered_by": "Co*, 6 in the cell, or 5.4 a nm²", "face": "CoSi₂(111)", "about": "Part of a network of reactions for the thermal atomic layer deposition of CoSi2 on itself. The slab was cut from the crystal at rev-vdW-DF2's lattice (a = 5.349 Å), and is 10.7 Å thick, with its lowest 50% of atoms held and Si outermost. In rev-vdW-DF2 it had the lowest surface energy of 18 endings of 9 low-index faces that aren't polar, each in its smallest cell, at chemical potentials midway between those of the film's equilibria with its two neighbouring solids. In rev-vdW-DF2's tests of this slab with Cl, CO and an adatom, a finer k-mesh than the energies' moved an energy of adsorption by up to 0.02 eV (1.6%), a wider cell (where the site was the same) by 0.01 eV (1.2%), and more held layers by 0.09 eV (7.5%), where the percentages are of those energies' mean size.", "method": "Plane-wave PAW DFT in our DFT code. rev-vdW-DF2 made the structures and vibrations, from starts that learned potentials proposed, and r²SCAN+rVV10, optB88-vdW and RPBE are single points on those structures. optB88-vdW is close kin to rev-vdW-DF2, so their agreement shows little. RPBE has no dispersion, so it binds large fragments too weakly, to the slab and to each other. A star marks what is adsorbed. Energies are electronic, with no zero-point energy unless they say so. PET-MAD ran with D3 dispersion. The slab is Co36Si72, with its lowest 54 atoms held, in a cell of 1.12 nm² by 30 Å, with a dipole correction. Its k-mesh is 2×2 shifted for structures and 3×3 shifted for energies, which are extrapolated from a Gaussian smearing of 0.2 eV. Each energy had a search for lower electronic states. rev-vdW-DF2's also tested for a magnet, and the other methods have spin only where it found one. But r²SCAN+rVV10, which favours magnets, was tried with spin on this layer in any case. In a bond or a structure the slab's atoms are marked (s) and the layer's (l), and z is from the slab's highest atom under the layer alone. Atoms count as bonded within 1.22 times the sum of their covalent radii plus 0.1 Å, and hollows of different stacking aren't told apart. Wavenumbers are with the slab held still, so by the reduced mass the stretch of a bond to one of its atoms is too low, by up to about half where that atom is much the lighter. The layer is held still too, so the stretch of a heavy atom's bond to one of its light atoms can be several times too low. The layer serves as the surface. Its atoms stay near their places in the lowest arrangement found in which all touch the slab, and none of the slab's moves by over about 1.8 Å. Each energy is taken against that layer alone. Whatever the equation names is added to the whole layer. Whether such a layer would form, or last at a process's temperature, isn't tested here. Each reactant and product is at its lowest found, in a cell of its own with the whole layer. But Si2Cl6* was sought by landing the free molecule, so a lower form may lie behind a barrier. A path may pass through such a form, and the values still count from the given one.", "the_layer_alone_in_rev-vdW-DF2": {"copies_by_their_bonds": {"Co to 3 Co and 4 Si": 6}}, "search": "The learned potential PET-MAD began 36 scans and 80 guesses with the bonds half made, and refined the lowest. DFT tried 4 of its lowest paths, and a lower one may exist. Moves between sites are taken to be faster than the step.", "known_errors": ["Against 15 barriers of small molecules on Ru, Rh, Ir and NiAl, derived from measurements (three are those of functionals that match molecular beams, one of them RPBE), the mean absolute error was 0.41 eV (46% of the mean size) in rev-vdW-DF2, 0.50 (55%) in r²SCAN+rVV10, 0.35 (39%) in optB88-vdW and 0.16 (18%) in RPBE. On average rev-vdW-DF2 put the 7 from the gas 0.56 eV (77%) too low, the 5 splittings on the surface 0.29 eV (31%) too low and the 3 recombinations 0.28 eV (22%) too high. In rev-vdW-DF2, 29 differences between them of over 0.2 eV (0.87 on average) were 58% off, and 86% had the right sign. So rev-vdW-DF2 missed our pass mark (0.2 eV and 25%, with differences under 50% off and 85% right in sign). RPBE met it. Trends between faces are barely tested. No measured case had a halogen, a precursor or a large ligand, or was on Mo or a silicide.", "That check is of clean faces. Among spectators only two values were checked, water's binding among O on Ru and CO's barrier to burning among O on Rh (with 0.44 of a layer, against the measured 0.5), and the mean absolute error was 0.18 eV (20% of the mean size) in rev-vdW-DF2, 0.33 (37%) in r²SCAN+rVV10, 0.18 (21%) in optB88-vdW and 0.27 (30%) in RPBE. These are too few for a pass.", "A lower arrangement may exist. A fragment that is no step's reactant has seldom had such a start.", "Of 161 random states and tops on covered faces, a search twice as long from another seed found one lower by over 0.1 eV for 29 (18%), by 1.12 eV at most, and only a higher one for 25. It found one for 1 of the 2 that had none.", "In 14 random cases with no spin in the narrower cells, VASP's r²SCAN+rVV10 gave the saddles' heights over their two ends within 0.008 eV of this program's on average (1.0% of their mean size), and 0.04 eV at worst."], "outcome": "On the lowest proposed path DFT couldn't converge this step's saddle, so the barrier is only an estimate, which may be too high or too low. The top is no stationary point: DFT relaxed it with its reacting coordinates held where PET-MAD's path was highest, and with springs on any other bond within the adsorbate that was about to part. ", "in_rev-vdW-DF2": {"apart": {"Si2Cl6*": "Cl to 1 Co (×3)"}, "at_the_top": {"bonds_to_the_slab_Å": {"Cl1–Co(l)": [2.35], "Cl6–Co(l)": [2.34], "Cl8–Co(l)": [2.43]}, "own_bonds_Å": {"Cl1–Si2": 2.08, "Si2–Cl3": 2.05, "Si2–Cl4": 2.06, "Si2–Si5": 2.44, "Si5–Cl6": 2.09, "Si5–Cl7": 2.05, "Si5–Cl8": 2.1}, "bader_charge_e": -0.14, "bader_charges_e": {"Cl1": -0.72, "Si2": 2.11, "Cl3": -0.71, "Cl4": -0.72, "Si5": 2.04, "Cl6": -0.71, "Cl7": -0.71, "Cl8": -0.71}, "work_function_eV": {"the_layer_alone": 4.79, "with_it": 4.13}, "wavenumbers_cm-1": "15 30 40 51 65 69 80 85 92 114 123 146 167 183 188 193 203 278 396 496 512 528 545 559", "structure_Å": "Cl1 0.00 0.00 2.64; Si2 0.40 -1.68 3.80; Cl3 -0.01 -1.20 5.75; Cl4 -0.82 -3.24 3.24; Si5 2.76 -2.28 3.63; Cl6 2.90 -4.11 2.64; Cl7 3.48 -2.56 5.53; Cl8 4.01 -0.83 2.77; Co(l) 0.41 -0.48 0.38; Co(l) 2.38 -3.88 0.37; Co(l) 4.31 -0.51 0.37"}}, "notes": ["Si2Cl6* is bound differently on the clean face (no bond to the slab), so the two faces' values are of unlike states.", "Si2Cl6* is taken as it lands from the gas, with no full bond from its Si to the slab. A form with one may be much lower, and may be the one in which it lands on another face.", "The clean face's top is no saddle.", "The two faces' tops are bound in unlike ways, so their difference includes a change of path.", "In RPBE the reactant lies above the free molecule at this structure, so barriers and rates from that state mean little there."], "doubts": ["Some of these results are doubtful; see the notes after them."], "notes_on_the_results": {"doubts": ["Si2Cl6* has a moment in r²SCAN+rVV10 that differs from rev-vdW-DF2's by over 2 μB, so that energy may include the slab's own magnetism.", "The top has a moment in r²SCAN+rVV10 that differs from rev-vdW-DF2's by over 2 μB, so that energy may include the slab's own magnetism.", "The layer alone has a moment in r²SCAN+rVV10 that differs from rev-vdW-DF2's by over 2 μB, so that energy may include the slab's own magnetism."]}, "run_times": ["a search for a fragment's layers with the learned potential PET-MAD (134 atoms): 1,951 s on 16 vCPUs (AMD EPYC).", "anneals by molecular dynamics, and relaxations with a learned potential, and not DFT (114 atoms): 98 s on one shared H100.", "relaxations with a learned potential, and not DFT (114 atoms): 1 s on one shared H100.", "rev-vdW-DF2 relaxation of a slab in our DFT code, 4 runs (114 atoms): 121 to 277 s each on 16 vCPUs (AMD EPYC).", "rev-vdW-DF2 single point on a slab in our DFT code, with a search for lower electronic states, 4 runs (114 to 122 atoms): 42 to 1,370 s each on 16 vCPUs (AMD EPYC, Intel Xeon).", "a search for a fragment's poses with the learned potential PET-MAD (122 atoms): 1,405 s on 16 vCPUs (Intel Xeon).", "a search for a step's saddles with the learned potential PET-MAD (122 atoms): 9,509 s on 16 vCPUs (Intel Xeon).", "rev-vdW-DF2 search for a saddle and its ends in our DFT code, with the learned potential PET-MAD choosing the steps (122 atoms): 4,075 s on 16 vCPUs (AMD EPYC).", "r²SCAN+rVV10 single point on a slab in our DFT code, with a search for lower electronic states, 2 runs (114 to 122 atoms): 181 to 374 s each on 16 vCPUs (AMD EPYC, Intel Xeon).", "optB88-vdW single point on a slab in our DFT code, with a search for lower electronic states, 2 runs (114 to 122 atoms): 61 to 183 s each on 16 vCPUs (AMD EPYC, Intel Xeon).", "RPBE single point on a slab in our DFT code, with a search for lower electronic states, 2 runs (114 to 122 atoms): 46 to 92 s each on 16 vCPUs (AMD EPYC, Intel Xeon).", "r²SCAN+rVV10 single point on a slab in our DFT code, with a search for lower electronic states, 2 runs (114 to 122 atoms): 613 to 771 s each on 32 vCPUs (Intel Xeon).", "rev-vdW-DF2 force constants of an adsorbate by finite differences in our DFT code, 2 runs (122 atoms): 483 to 504 s each on 16 vCPUs (AMD EPYC)."]}